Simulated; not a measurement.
{"formula": "Ba2BiV3O11", "space_group": "P2_1/c", "property": "band gap", "method": {"name": "HSE06, without phonons or spin–orbit coupling, but for the values that name the coupling", "program": "dft"}, "notes": ["The change that spin–orbit coupling makes to the gap is from HSE06 made self-consistent with it.", "HSE06's band edges weren't searched for again with the coupling, so its gap with that may really be narrower.", "Coordinates of k are in the reciprocal axes of the conventional cell.", "The remaining notes are on the crystal's structure and ground state.", "A real form can lie above another if it is made at high pressure or temperature. DFT can also misrank two forms, as r²SCAN puts rutile above anatase, and hcp Co above bcc."], "caution": "The crystal's structure or ground state is in some doubt; see the notes after the results.", "structure": {"cell": {"a": 5.706, "b": 7.755, "c": 24.716, "beta": 103.13}, "sites": [["Ba", "4e", 0.114, 0.265, 0.3662], ["Ba", "4e", 0.2259, 0.7565, 0.9737], ["Bi", "4e", 0.5073, -0.0016, 0.7455], ["V", "4e", 0.0595, 0.7664, 0.2986], ["V", "4e", 0.3169, 0.016, 0.5913], ["V", "4e", 0.3502, 0.0234, 0.0922], ["O", "4e", 0.1716, 0.5414, 0.8208], ["O", "4e", 0.0485, 0.549, 0.0556], ["O", "4e", 0.0866, 0.5612, 0.5589], ["O", "4e", 0.0712, 0.6315, 0.3513], ["O", "4e", 0.2397, 0.2888, 0.2422], ["O", "4e", 0.2416, 0.699, 0.2538], ["O", "4e", 0.3344, 0.2543, 0.0837], ["O", "4e", 0.3285, 0.557, 0.1572], ["O", "4e", 0.4757, 0.0738, 0.4379], ["O", "4e", 0.4322, 0.5537, 0.6582], ["O", "4e", 0.4484, 0.0469, 0.9422]], "relaxed_in": "r²SCAN", "starting_structure": "a measured one from the Crystallography Open Database"}, "values": {"band_gap_eV": 4.38, "gap_type": "indirect", "valence_top_at": "zone-boundary point k = (0.5, 0, 0)", "conduction_bottom_at": "zone-boundary point k = (0, 0.5, 0)", "least_direct_gap_eV": 4.46, "least_direct_gap_at": "Γ", "band_gap_with_spin_orbit_eV": 4.11, "least_direct_gap_with_spin_orbit_eV": 4.16}, "ground_state": {"method": "r²SCAN", "program": "dft", "energy_above_hull_meV_per_atom": 14, "band_gap_eV": 3.38, "band_gap_with_spin_orbit_eV": 3.21, "magnetic_order": "none"}, "notes_on_the_results": {"notes": ["The remaining notes are on the crystal's structure and ground state.", "The crystal's relaxation moved far from the starting structure.", "The crystal lies 14 meV per atom above another structure of this formula, one from the Materials Project in space group P2_1/c too but with its atoms arranged differently.", "The ground state's band edges weren't searched for again with spin–orbit coupling, so its gap with that may be too wide."], "on_the_method": {"known_error": "In our tests on 35 oxides of early transition metals to which it gave over 4 eV, HSE06's gap was always wider than the measured one, mostly an edge of absorption, by 1.0 eV on average."}}, "run_times": {"this_property": ["HSE06 single point with band energies, 2 runs (68 atoms, 9 k-points): 58 s (bands at 3 k-points) and 74 s (bands at 7 k-points) on 32 vCPUs (AMD EPYC).", "HSE06+SOC single point with band energies (68 atoms, 9 k-points, bands at 3 k-points): 9.8 min on 32 vCPUs (AMD EPYC).", "Together these used 6.4 vCPU-hours."]}}